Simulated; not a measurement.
{"formula": "KPbFe2Br8", "space_group": "C2/m", "property": "refractive index and optical absorption", "method": {"name": "r²SCAN+U+rVV10 by independent particles, moved to HSE06's gap, without excitons, local fields, phonons or spin–orbit coupling", "program": "dft", "known_error": "Our tests don't cover a spectrum that fails its checks."}, "notes": ["HSE06 can hold up moments and open a false gap in a compound that is really a metal, as many with one d electron or a mixed valence are.", "The remaining notes are on the crystal's structure and ground state.", "In our tests on five chlorides and bromides, the gap in r²SCAN with a U was up to 1.5 eV too narrow.", "r²SCAN+U+rVV10 can choose the wrong magnetic order, or give one to a crystal that really has none."], "caution": "Some of these results are doubtful; see the notes after them.", "values": {"refractive_index_at_589_nm": null, "onset_of_direct_absorption_at_1_per_μm_eV": null}, "structure": {"cell": {"a": 10.715, "b": 7.81, "c": 9.831, "beta": 95.79}, "sites": [["K", "2a", 0, 0, 0], ["Pb", "2c", 0, 0, 0.5], ["Fe", "4i", 0.3939, 0, 0.7339], ["Br", "4i", 0.2798, 0, 0.5097], ["Br", "4i", 0.304, 0, 0.9429], ["Br", "8j", 0.0313, 0.2514, 0.7351]], "relaxed_in": "r²SCAN+U+rVV10 (U = 2.5 eV on Fe)", "starting_structure": "a calculated one from the Alexandria database"}, "ground_state": {"method": "r²SCAN+U+rVV10", "program": "dft", "energy_above_hull_meV_per_atom": 95, "magnetic_order": "antiferromagnetic"}, "notes_on_the_results": {"notes": ["The unshifted direct gap is under 0.15 eV. The dipoles grow as one over that gap, and a shift doesn't shrink them, so the absorption near the edge can be far too high. So none of the figures in these notes is given as a value.", "Optical spectrum by independent particles, in the DFT code with r²SCAN+U+rVV10, without excitons, local fields, phonons or spin–orbit coupling. Every transition is moved up by 0.09 eV, which makes the least direct gap 0.17 eV, as in HSE06. That is also its band gap, to within 0.02 eV.", "The transition across r²SCAN+U+rVV10's least direct gap is weak: its Kane energy 2|p|²/m is 0.01 eV, as a mean over polarisations. No transition at that point up to 3.0 eV higher has a mean Kane energy of 1 eV. But absorption is strong just above that gap, from transitions at other k-points, so this one doesn't describe the edge, which is given no Kane energy.", "Averaged over polarisations, absorption reaches 1 per μm (10⁴ cm⁻¹) at 0.17 eV, which is 0.02 eV above the band gap of 0.15 eV, and 10 per μm at 0.27 eV. At 589 nm (2.10 eV) it is 3.5 per μm.", "Some polarisation reaches 1 per μm at 0.17 eV, and each has done so by 0.91 eV. But they don't all reach it at once until 1.65 eV, so no spread is given.", "Up to 7 eV, the mean ε₂, smoothed by 0.1 eV, has 5 peaks, of which the lowest in energy and the most prominent are 12 at 0.2 eV, 1.1 at 1.0 eV, 1.4 at 3.3 eV and 4.1 at 4.9 eV.", "With the ions held, the mean permittivity is 13.45 in the static limit, for a long-wave index of 3.67 and a birefringence of 3.267. At 589 nm the mean refractive index is 1.90 (1.80 at 13° from b, 1.86 at 11° from a and 2.02 nearly perpendicular to the ab plane), with a birefringence of 0.224. That photon's energy lies above the direct gap, so the index there is the real part of a complex one, and can change fast with the wavelength. The mean index rises by 0.0787 from 656 to 486 nm, for an Abbe number of 11.4, which doesn't count, since the crystal absorbs at or near those wavelengths.", "Sunlight (AM1.5G) offers 69.0 mA/cm² above the band gap of 0.15 eV, of which a film 500 nm thick on a mirror, with no reflection at its front, absorbs 48.5. With only the radiative loss of a perfect absorber with that gap, the film's efficiency would be 0.3%.", "The shift exceeds the gap that it corrects, so the strength of the absorption near the edge is uncertain. In a magnet one shift for all transitions is crude, and those within an ion's own shell, which colour many such crystals, are missing. Its magnetic order, with its orbitals, has less symmetry than the given structure, and so adds to any difference between polarisations. Domains, or warmth, would average that part out. With Pb, spin–orbit coupling could lower the edge by anything from almost nothing to about 1.2 eV, and no value from this spectrum is corrected for that. If p, d or f levels of Pb form a band edge, spin–orbit coupling mixes them, which can brighten a weak or forbidden transition, though not one that parity forbids, and can shrink the spread between polarisations."]}, "run_times": {"this_property": ["HSE06 single point with band energies, 3 runs (24 atoms, 12 k-points, bands at 7 k-points, spin-polarised): 99 s to 3.1 min each on 32 vCPUs (Intel Xeon), summing to 7.7 min.", "PBEsol+U single point, 2 runs (24 atoms, 6 k-points, spin-polarised): 16 to 51 s each on 4 vCPUs (Intel Xeon).", "PBEsol+U search for the lowest filling of the orbitals (24 atoms, 6 k-points, spin-polarised, light settings): 4.2 min on 4 vCPUs (Intel Xeon).", "r²SCAN+U+rVV10 single point with independent-particle optics (24 atoms, 128 k-points, 271 bands, k·p interpolation between the k-points, spin-polarised): 5.2 min on 16 vCPUs (AMD EPYC).", "r²SCAN+U+rVV10 single point with independent-particle optics (24 atoms, 128 k-points, 1 k-point for the optics, 52 empty bands, spin-polarised): 14 min on 16 vCPUs (Intel Xeon).", "Together these used 9.5 vCPU-hours."]}}